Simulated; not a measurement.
{"formula": "Tc6PdPt", "space_group": "P-6m2", "property": "orbital make-up of the electronic states", "method": {"name": "r²SCAN, with Löwdin's projections of the states", "program": "our DFT code", "known_error": "In our tests on 61 crystals, our DFT code and VASP agreed within 0.05 eV on a centre and 1 point on a share nine times in ten, but another choice of orbitals often changes a share by 10 to 60% of itself, and typically moves a centre by 0.1 eV, or by 0.3 for an early metal's d and 0.7 for a metal's p."}, "notes": ["Our DFT code projects the states on free atoms' orbitals, made orthogonal by Löwdin's method, and our own script averages over energy, so counts and shares are approximate.", "A shell's centre is the mean energy of the middle 80% of its filled states, over all its element's atoms, and its marks are the means around their 10% and 90% points. Its count includes its share of the bonds, so a formally empty shell has one too.", "Energies are from the Fermi level, and states are counted down to −12 eV. A shell may have gaps between its marks, so its centre is a mean and needn't be a level. Weight in a distant band can pull a mark far out, and the centre too.", "Densities of states are of both spins, and are converged to about 5%, except beside narrow peaks and in dips. Those at the Fermi level are averaged over about 0.1 eV, so beside a steep edge they take in its tail.", "The rest of the states lies in shells that aren't named, such as most elements' outer s, or in no orbital, as between the atoms. Most metals' empty p shells aren't projected on, so their neighbours' counts and shares take in part of that weight.", "These states are calculated without spin–orbit coupling, which would split Pt 5d."], "values": {"filled_shells": {"Tc 4d": {"electrons_per_atom": 6.0, "centre_eV": -3.08, "lower_mark_eV": -5.8, "upper_mark_eV": -0.9}, "Pd 4d": {"electrons_per_atom": 9.1, "centre_eV": -4.16, "lower_mark_eV": -5.8, "upper_mark_eV": -2.0}, "Pt 5d": {"electrons_per_atom": 8.7, "centre_eV": -4.49, "lower_mark_eV": -6.1, "upper_mark_eV": -1.9}}, "states_at_the_fermi_level_per_eV_per_atom": 0.37, "mean_states_per_eV_per_atom_in_ranges_from_the_fermi_level": {"−1.5 to 0 eV": 0.78, "−0.3 to 0 eV": 0.38, "0 to 0.3 eV": 0.47, "0 to 1.5 eV": 1.02}, "shares_at_the_fermi_level_percent": {"Tc 4d": 79, "Pt 5d": 4, "Pd 4d": 4, "the rest": 14}, "states_at_the_fermi_level_per_eV_per_atom_of_its_element": {"Tc 4d": 0.39, "Pd 4d": 0.11, "Pt 5d": 0.11}}, "structure": {"cell": {"a": 5.507, "c": 4.361}, "sites": [["Tc", "3j", 0.5094, 0.4906, 0], ["Tc", "3k", 0.8246, 0.1754, 0.5], ["Pd", "1a", 0, 0, 0], ["Pt", "1d", "1/3", "2/3", 0.5]], "relaxed_in": "r²SCAN", "starting_structure": "a calculated one from the Open Quantum Materials Database"}, "ground_state": {"method": "r²SCAN", "program": "our DFT code", "energy_above_hull_meV_per_atom": 0, "magnetic_order": "none"}, "notes_on_the_results": {"notes": ["Within 1.5 eV of the Fermi level the density of states, per eV and atom and averaged over about 0.1 eV, is highest (1.91) at +1.35 eV. Within 1.5 eV of the Fermi level it is lowest (0.33) at −0.30 eV."]}, "run_times": {"this_property": ["Our DFT code, r²SCAN single point with density of states (8 atoms, 8×8×8 k-mesh, 2,940-point k-mesh for the density of states): 1.8 min on 4 vCPUs (Intel Xeon)."]}}